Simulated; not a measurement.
{"formula": "CaRhIrP2", "space_group": "C2/m", "property": "electric field gradients and quadrupole couplings", "method": {"name": "r²SCAN", "program": "dft", "known_error": "These runs use's own PAW data, which differ from the ground state's."}, "notes": ["The gradients are for atoms at rest. Vzz is the tensor's principal value of largest size. A coupling is the size of eQVzz/h, for the isotope's tabulated quadrupole moment Q (Stone, IAEA, INDC(NDS)-0833, 2021). A site's number counts its element's sites in the structure's order.", "Spin–orbit coupling is left out, which can move the gradients at and beside Ir. In our tests it moved some heavy elements' by next to nothing, and Bi's in Bi₂Se₃ by over half."], "caution": "Some of these results are doubtful; see the notes after them.", "values": {"sites": {"Ca": {"Vzz_1e21_V_per_m2": -1.07, "asymmetry": 0.55, "isotope": "43Ca", "quadrupole_coupling_size_MHz": 1.05, "highest_NQR_line_MHz": 0.218}, "Rh": {"Vzz_1e21_V_per_m2": 5.84, "asymmetry": 0.27}, "Ir": {"Vzz_1e21_V_per_m2": 8.24, "asymmetry": 0.84, "Vzz_axis": "at 43° to its shortest bond (to P)", "isotope": "191Ir", "quadrupole_coupling_size_MHz": 163, "highest_NQR_line_MHz": 90.4}, "P1": {"Vzz_1e21_V_per_m2": -3.04, "asymmetry": 0.28}, "P2": {"Vzz_1e21_V_per_m2": 4.88, "asymmetry": 0.2}}}, "structure": {"cell": {"a": 11.622, "b": 3.97, "c": 8.927, "beta": 120.74}, "sites": [["Ca", "4i", 0.1921, 0, 0.1519], ["Rh", "4i", 0.0448, 0, 0.7274], ["Ir", "4i", 0.3487, 0, 0.5822], ["P", "4i", 0.1409, 0, 0.5557], ["P", "4i", 0.4506, 0, 0.143]], "relaxed_in": "r²SCAN", "starting_structure": "a calculated one from the Alexandria database"}, "ground_state": {"method": "r²SCAN", "program": "dft", "energy_above_hull_meV_per_atom": 87, "magnetic_order": "none"}, "notes_on_the_results": {"notes": ["By Löwdin's projections in the DFT code, Ir's d orbitals hold 8.07 electrons, and dxy + dx²−y² − (dxz + dyz)/2 − dz² is −0.16, with z along the axis of Vzz. These counts move charge from anions to cations, so they compare only between sites with like neighbours, and to about 0.03 electron. A positive imbalance makes Vzz more positive, but uneven p orbitals, which aren't counted, often outweigh it.", "The gradient at Ir is less sure than the known error says.", "At Ca, Rh, P1 and P2, a coarser mesh of k-points may change the gradient by up to a quarter, or by 0.04 × 10²¹ V/m² where it is small.", "Where the asymmetry is near 1, Vzz's sign and axis say little."]}, "run_times": {"this_property": ["r²SCAN single point with electric field gradients (10 atoms, 2,400 k-points): 65 s on 16 vCPUs (Intel Xeon).", "r²SCAN single point with electric field gradients on a coarser k-mesh as a check (10 atoms, 1,080 k-points): 35 s on 4 vCPUs (AMD EPYC).", "r²SCAN single point (10 atoms, 525 k-points): 20 s on 16 vCPUs (Intel Xeon).", "Together these used 25 vCPU-minutes."]}}